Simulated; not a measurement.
{"formula": "BaAg2PbCl6", "space_group": "R3", "property": "effective masses", "method": {"name": "r²SCAN+rVV10 without spin–orbit coupling or phonons, as the bare bands' conductivity masses, averaged over each edge's carriers at 300 K", "program": "The DFT code and BoltzTraP2 26.3.1", "known_error": "Without spin–orbit coupling, masses in compounds of Tl, Pb, Bi, Po or At can be far off, and in our tests on two lead chalcogenides were about four times the measured ones or more."}, "notes": ["A carrier's mass is the harmonic mean over directions.", "The distance to the next band is the least at one k-point, among the states within 0.1 eV of the edge.", "Spin–orbit coupling on its heavy atoms can change the masses markedly.", "Spin–orbit coupling splits a degenerate valence top, and can make the holes' density-of-states mass lighter.", "Coordinates of k are in the reciprocal axes of the conventional cell.", "The remaining notes are on the crystal's structure and ground state.", "r²SCAN+rVV10 puts Cu's and Ag's filled d levels too high, so such a compound's gap is typically 1 to 2 eV too narrow, and can close.", "With spin–orbit coupling a gap in r²SCAN+rVV10 is usually too narrow, so it needn't be nearer the real one than the gap without."], "values": {"electron_mass_mₑ": 1.0, "electron_masses_by_direction_mₑ": {"in the ab plane": 1.0, "along c": 1.0}, "electron_density_of_states_mass_mₑ": 0.97, "effective_density_of_conduction_states_at_300_K_per_cm3": 2.4e+19, "conduction_bottom_at": "zone-boundary point k = (0, 0, 1.5)", "distance_to_the_next_conduction_band_eV": 0.94, "hole_mass_mₑ": 1.4, "hole_masses_by_direction_mₑ": {"in the ab plane": 1.5, "along c": 1.3}, "hole_density_of_states_mass_mₑ": 6.9, "effective_density_of_valence_states_at_300_K_per_cm3": 4.5e+20, "valence_top_at": "Γ", "distance_to_the_next_valence_band_eV": 0.0}, "structure": {"cell": {"a": 7.344, "c": 17.761}, "sites": [["Ag", "3a", 0, 0, 0], ["Ag", "3a", 0, 0, 0.4912], ["Ba", "3a", 0, 0, 0.2219], ["Pb", "3a", 0, 0, 0.7091], ["Cl", "9b", 0.0155, 0.6296, 0.7623], ["Cl", "9b", 0.0232, 0.4118, 0.2656]], "relaxed_in": "r²SCAN+rVV10", "starting_structure": "a calculated one from the Alexandria database"}, "ground_state": {"method": "r²SCAN+rVV10", "program": "dft", "energy_above_hull_meV_per_atom": 70, "magnetic_order": "none"}, "notes_on_the_results": {"notes": ["Two bands meet at the valence top, to within 5 meV."]}, "run_times": {"this_property": ["r²SCAN+rVV10 single point with band energies, 3 runs (10 atoms, 50 k-points): from 13 s (bands at 1 k-point) to 37 s (bands at 40 k-points) on 4 vCPUs (Intel Xeon), summing to 78 s.", "r²SCAN+rVV10 single point with band energies, 4 runs (10 atoms, 50 k-points): from 29 s (bands at 261 k-points) to 49 s (bands at 320 k-points) on 16 vCPUs (Intel Xeon), summing to 2.6 min.", "BoltzTraP2, band interpolation and Boltzmann transport (10 atoms, 3 bands, 579 irreducible k-points): 15 s on 4 vCPUs (Intel Xeon).", "Together these used 47 vCPU-minutes."]}}